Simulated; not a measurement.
{"material": "amorphous B₀.₇Hf₀.₃O₁.₆₅ on 4H-SiC", "family": "amorphous insulators on GaN and silicon carbide", "design": {"channel": "4H-SiC", "host": "B", "guest": "Hf", "share": 0.3, "nitrogen": 0}, "what": "one periodic stack of amorphous B₀.₇Hf₀.₃O₁.₆₅ and 4H-SiC(0001), with two interfaces", "formula": "Hf12B28C120H24O78Si120", "method": "Quenched from the melt with the learned potential PET-MAD, and partly relaxed in r²SCAN with the channel's inner planes held. The barriers use this stack's line-up, HSE06 edges for the channel, and dielectric-dependent PBE0 edges for the vibrating glass. The channel is two mirrored halves, whose backs are capped with hydrogen and face each other across a gap.", "check_against_measurements": {"summary": "Barriers for holes were compared with 18 photoemission values from three groups, mostly of simple oxides on GaN. A change of insulator within one group's values was 0.63 eV off, against 1.03 eV for predicting no change, but among the metal oxides alone it was hardly better than predicting no change. Barriers for electrons failed the same check (1.6 eV off, no better than no change), and oxynitrides, the interface's own dipole and the other properties are unchecked.", "properties": {"barrier for holes": {"bar": "missed, with an error in a change of 0.63 eV, where 0.5 was allowed and predicting no change gives 1.03", "least_change_taken_as_resolved": "0.65 eV"}}, "failed": {"barrier for electrons": "an error in a change of 1.63 eV, against a bar of 0.50 and 1.60 for predicting no change"}}, "known_limit": "Against 12 measured cases on GaN and SiC, ten of this method's conduction edges were within about 0.8 eV, as often high as low. MgO's was about 3 eV too low, and that of an oxide of Al and Ti 1.5 eV too high. So a change in the barrier for electrons between insulators was no better than predicting none.", "caveats": ["By our own rule, a cell is partly crystallised if its cations' strongest Bragg peak is over half a perfect crystal's. Glassy ones have 0.15 to 0.4 of it, and some lie between.", "The hybrid's gaps of these glasses can miss those of real films by about 2 eV either way. Silica's is 9.9 eV against a measured 8.9 (Afanas'ev and Stesmans, 2000), and MgO's barriers on GaN are 2.3 eV for holes and 0.1 for electrons, against a measured 1.2 and 2.8 (Supardan and colleagues, 2019)."], "quench_ps": 13.8, "partly_crystallised": false, "strongest_bragg_peak_of_the_cations": 0.158, "barriers_ev": {"electrons": 2.06, "holes": 3.194}, "r2scan_gap_at_one_k_point_ev": 1.67, "largest_force_left_ev_angstrom": 0.11, "structure_from_learned_potential": {"lattice_angstrom": [[9.228, 5.328, 0.0], [-9.228, 5.328, 0.0], [0.0, 0.0, 46.197]], "sites_fractional": [["Si", 0.0055, 0.5056, 0.5944], ["Si", 0.1684, 0.8339, 0.5942], ["Si", 0.0025, 0.0072, 0.5929], ["Si", 0.1598, 0.3273, 0.5928], ["Si", 0.3303, 0.6676, 0.5883], ["Si", 0.3405, 0.1738, 0.5933], ["Si", 0.4926, 0.5083, 0.5923], ["Si", 0.6706, 0.8351, 0.5912], ["Si", 0.5094, 0.0041, 0.5937], ["Si", 0.6626, 0.3364, 0.5925], ["Si", 0.8281, 0.6719, 0.5947], ["Si", 0.83, 0.1703, 0.59], ["C", 0.1655, 0.6703, 0.578], ["C", 0.3379, 0.0029, 0.5816], ["C", 0.1708, 0.168, 0.5793], ["C", 0.3249, 0.4966, 0.5782], ["C", 0.5026, 0.8357, 0.579], ["C", 0.4997, 0.3424, 0.5792], ["C", 0.6638, 0.6667, 0.5785], ["C", 0.8348, 0.0036, 0.5784], ["C", 0.6646, 0.1715, 0.578], ["C", 0.8346, 0.5047, 0.5821], ["C", 0.0, 0.8364, 0.5815], ["C", 0.9991, 0.3362, 0.5794], ["Si", 0.1657, 0.6672, 0.538], ["Si", 0.3342, 0.0004, 0.5395], ["Si", 0.1677, 0.1668, 0.5386], ["Si", 0.3314, 0.4982, 0.5379], ["Si", 0.5009, 0.8345, 0.5382], ["Si", 0.4998, 0.3353, 0.5385], ["Si", 0.6663, 0.666, 0.5382], ["Si", 0.8338, 0.0003, 0.5381], ["Si", 0.6657, 0.1674, 0.538], ["Si", 0.8337, 0.5011, 0.5397], ["Si", 0.9999, 0.8337, 0.5395], ["Si", 0.0002, 0.3344, 0.5386], ["C", 0.1667, 0.5, 0.5252], ["C", 0.3333, 0.8333, 0.5252], ["C", 0.1667, 1.0, 0.5252], ["C", 0.3333, 0.3333, 0.5252], ["C", 0.5, 0.6667, 0.5252], ["C", 0.5, 0.1667, 0.5252], ["C", 0.6667, 0.5, 0.5252], ["C", 0.8333, 0.8333, 0.5252], ["C", 0.6667, 1.0, 0.5252], ["C", 0.8333, 0.3333, 0.5252], ["C", 0.0, 0.6667, 0.5252], ["C", 0.0, 0.1667, 0.5252], ["Si", 0.1667, 0.5, 0.4842], ["Si", 0.3333, 0.8333, 0.4842], ["Si", 0.1667, 1.0, 0.4842], ["Si", 0.3333, 0.3333, 0.4842], ["Si", 0.5, 0.6667, 0.4842], ["Si", 0.5, 0.1667, 0.4842], ["Si", 0.6667, 0.5, 0.4842], ["Si", 0.8333, 0.8333, 0.4842], ["Si", 0.6667, 1.0, 0.4842], ["Si", 0.8333, 0.3333, 0.4842], ["Si", 0.0, 0.6667, 0.4842], ["Si", 0.0, 0.1667, 0.4842], ["C", 0.1667, 0.6667, 0.4705], ["C", 0.3333, 0.0, 0.4705], ["C", 0.1667, 0.1667, 0.4705], ["C", 0.3333, 0.5, 0.4705], ["C", 0.5, 0.8333, 0.4705], ["C", 0.5, 0.3333, 0.4705], ["C", 0.6667, 0.6667, 0.4705], ["C", 0.8333, 0.0, 0.4705], ["C", 0.6667, 0.1667, 0.4705], ["C", 0.8333, 0.5, 0.4705], ["C", 0.0, 0.8333, 0.4705], ["C", 0.0, 0.3333, 0.4705], ["Si", 0.1667, 0.6667, 0.4297], ["Si", 0.3333, 0.0, 0.4297], ["Si", 0.1667, 0.1667, 0.4297], ["Si", 0.3333, 0.5, 0.4297], ["Si", 0.5, 0.8333, 0.4297], ["Si", 0.5, 0.3333, 0.4297], ["Si", 0.6667, 0.6667, 0.4297], ["Si", 0.8333, 0.0, 0.4297], ["Si", 0.6667, 0.1667, 0.4297], ["Si", 0.8333, 0.5, 0.4297], ["Si", 0.0, 0.8333, 0.4297], ["Si", 0.0, 0.3333, 0.4297], ["C", 1.0, 0.5, 0.4162], ["C", 0.1667, 0.8333, 0.4162], ["C", 0.0, 0.0, 0.4162], ["C", 0.1667, 0.3333, 0.4162], ["C", 0.3333, 0.6667, 0.4162], ["C", 0.3333, 0.1667, 0.4162], ["C", 0.5, 0.5, 0.4162], ["C", 0.6667, 0.8333, 0.4162], ["C", 0.5, 1.0, 0.4162], ["C", 0.6667, 0.3333, 0.4162], ["C", 0.8333, 0.6667, 0.4162], ["C", 0.8333, 0.1667, 0.4162], ["Si", 1.0, 0.5, 0.3752], ["Si", 0.1667, 0.8333, 0.3752], ["Si", 0.0, 0.0, 0.3752], ["Si", 0.1667, 0.3333, 0.3752], ["Si", 0.3333, 0.6667, 0.3752], ["Si", 0.3333, 0.1667, 0.3752], ["Si", 0.5, 0.5, 0.3752], ["Si", 0.6667, 0.8333, 0.3752], ["Si", 0.5, 1.0, 0.3752], ["Si", 0.6667, 0.3333, 0.3752], ["Si", 0.8333, 0.6667, 0.3752], ["Si", 0.8333, 0.1667, 0.3752], ["C", 0.1667, 0.6667, 0.3615], ["C", 0.3333, 0.0, 0.3615], ["C", 0.1667, 0.1667, 0.3615], ["C", 0.3333, 0.5, 0.3615], ["C", 0.5, 0.8333, 0.3615], ["C", 0.5, 0.3333, 0.3615], ["C", 0.6667, 0.6667, 0.3615], ["C", 0.8333, 0.0, 0.3615], ["C", 0.6667, 0.1667, 0.3615], ["C", 0.8333, 0.5, 0.3615], ["C", 0.0, 0.8333, 0.3615], ["C", 0.0, 0.3333, 0.3615], ["H", 0.1667, 0.6667, 0.3384], ["H", 0.3333, 0.0, 0.3384], ["H", 0.1667, 0.1667, 0.3384], ["H", 0.3333, 0.5, 0.3384], ["H", 0.5, 0.8333, 0.3384], ["H", 0.5, 0.3333, 0.3384], ["H", 0.6667, 0.6667, 0.3384], ["H", 0.8333, 0.0, 0.3384], ["H", 0.6667, 0.1667, 0.3384], ["H", 0.8333, 0.5, 0.3384], ["H", 0.0, 0.8333, 0.3384], ["H", 0.0, 0.3333, 0.3384], ["Si", 0.9965, 0.5009, 0.0004], ["Si", 0.1679, 0.8345, 0.9997], ["Si", 0.994, 0.9968, 0.9991], ["Si", 0.1621, 0.3352, 0.0016], ["Si", 0.3332, 0.6698, 0.0003], ["Si", 0.332, 0.1674, 0.9992], ["Si", 0.4938, 0.4995, 0.9987], ["Si", 0.6647, 0.8323, 0.9988], ["Si", 0.5018, 0.0021, 0.9984], ["Si", 0.6659, 0.3365, 0.0001], ["Si", 0.833, 0.666, 0.9992], ["Si", 0.8334, 0.1669, 0.9984], ["C", 0.1656, 0.6676, 0.0138], ["C", 0.3341, 0.0017, 0.0128], ["C", 0.1634, 0.1656, 0.0125], ["C", 0.3305, 0.5009, 0.0142], ["C", 0.5006, 0.8359, 0.013], ["C", 0.4971, 0.3342, 0.0131], ["C", 0.6646, 0.665, 0.0125], ["C", 0.8305, 0.9995, 0.0133], ["C", 0.6674, 0.1685, 0.0127], ["C", 0.8309, 0.5013, 0.014], ["C", 0.9994, 0.8336, 0.0131], ["C", 0.9959, 0.3336, 0.0139], ["Si", 0.1665, 0.6668, 0.0544], ["Si", 0.3338, 0.0004, 0.054], ["Si", 0.1661, 0.1661, 0.0541], ["Si", 0.3331, 0.5003, 0.0546], ["Si", 0.5005, 0.8342, 0.054], ["Si", 0.4994, 0.3336, 0.0541], ["Si", 0.6663, 0.6662, 0.0538], ["Si", 0.8326, 0.9998, 0.0541], ["Si", 0.667, 0.1668, 0.0539], ["Si", 0.8328, 0.5004, 0.0545], ["Si", 0.9997, 0.8333, 0.0541], ["Si", 0.9989, 0.3332, 0.0545], ["C", 0.1667, 0.5, 0.068], ["C", 0.3333, 0.8333, 0.068], ["C", 0.1667, 1.0, 0.068], ["C", 0.3333, 0.3333, 0.068], ["C", 0.5, 0.6667, 0.068], ["C", 0.5, 0.1667, 0.068], ["C", 0.6667, 0.5, 0.068], ["C", 0.8333, 0.8333, 0.068], ["C", 0.6667, 1.0, 0.068], ["C", 0.8333, 0.3333, 0.068], ["C", 0.0, 0.6667, 0.068], ["C", 0.0, 0.1667, 0.068], ["Si", 0.1667, 0.5, 0.109], ["Si", 0.3333, 0.8333, 0.109], ["Si", 0.1667, 1.0, 0.109], ["Si", 0.3333, 0.3333, 0.109], ["Si", 0.5, 0.6667, 0.109], ["Si", 0.5, 0.1667, 0.109], ["Si", 0.6667, 0.5, 0.109], ["Si", 0.8333, 0.8333, 0.109], ["Si", 0.6667, 1.0, 0.109], ["Si", 0.8333, 0.3333, 0.109], ["Si", 0.0, 0.6667, 0.109], ["Si", 0.0, 0.1667, 0.109], ["C", 0.1667, 0.6667, 0.1227], ["C", 0.3333, 0.0, 0.1227], ["C", 0.1667, 0.1667, 0.1227], ["C", 0.3333, 0.5, 0.1227], ["C", 0.5, 0.8333, 0.1227], ["C", 0.5, 0.3333, 0.1227], ["C", 0.6667, 0.6667, 0.1227], ["C", 0.8333, 0.0, 0.1227], ["C", 0.6667, 0.1667, 0.1227], ["C", 0.8333, 0.5, 0.1227], ["C", 0.0, 0.8333, 0.1227], ["C", 0.0, 0.3333, 0.1227], ["Si", 0.1667, 0.6667, 0.1635], ["Si", 0.3333, 0.0, 0.1635], ["Si", 0.1667, 0.1667, 0.1635], ["Si", 0.3333, 0.5, 0.1635], ["Si", 0.5, 0.8333, 0.1635], ["Si", 0.5, 0.3333, 0.1635], ["Si", 0.6667, 0.6667, 0.1635], ["Si", 0.8333, 0.0, 0.1635], ["Si", 0.6667, 0.1667, 0.1635], ["Si", 0.8333, 0.5, 0.1635], ["Si", 0.0, 0.8333, 0.1635], ["Si", 0.0, 0.3333, 0.1635], ["C", 1.0, 0.5, 0.177], ["C", 0.1667, 0.8333, 0.177], ["C", 0.0, 0.0, 0.177], ["C", 0.1667, 0.3333, 0.177], ["C", 0.3333, 0.6667, 0.177], ["C", 0.3333, 0.1667, 0.177], ["C", 0.5, 0.5, 0.177], ["C", 0.6667, 0.8333, 0.177], ["C", 0.5, 1.0, 0.177], ["C", 0.6667, 0.3333, 0.177], ["C", 0.8333, 0.6667, 0.177], ["C", 0.8333, 0.1667, 0.177], ["Si", 1.0, 0.5, 0.218], ["Si", 0.1667, 0.8333, 0.218], ["Si", 0.0, 0.0, 0.218], ["Si", 0.1667, 0.3333, 0.218], ["Si", 0.3333, 0.6667, 0.218], ["Si", 0.3333, 0.1667, 0.218], ["Si", 0.5, 0.5, 0.218], ["Si", 0.6667, 0.8333, 0.218], ["Si", 0.5, 1.0, 0.218], ["Si", 0.6667, 0.3333, 0.218], ["Si", 0.8333, 0.6667, 0.218], ["Si", 0.8333, 0.1667, 0.218], ["C", 0.1667, 0.6667, 0.2317], ["C", 0.3333, 0.0, 0.2317], ["C", 0.1667, 0.1667, 0.2317], ["C", 0.3333, 0.5, 0.2317], ["C", 0.5, 0.8333, 0.2317], ["C", 0.5, 0.3333, 0.2317], ["C", 0.6667, 0.6667, 0.2317], ["C", 0.8333, 0.0, 0.2317], ["C", 0.6667, 0.1667, 0.2317], ["C", 0.8333, 0.5, 0.2317], ["C", 0.0, 0.8333, 0.2317], ["C", 0.0, 0.3333, 0.2317], ["H", 0.1667, 0.6667, 0.2548], ["H", 0.3333, 0.0, 0.2548], ["H", 0.1667, 0.1667, 0.2548], ["H", 0.3333, 0.5, 0.2548], ["H", 0.5, 0.8333, 0.2548], ["H", 0.5, 0.3333, 0.2548], ["H", 0.6667, 0.6667, 0.2548], ["H", 0.8333, 0.0, 0.2548], ["H", 0.6667, 0.1667, 0.2548], ["H", 0.8333, 0.5, 0.2548], ["H", 0.0, 0.8333, 0.2548], ["H", 0.0, 0.3333, 0.2548], ["O", 0.9863, 0.1622, 0.6684], ["O", 0.3713, 0.1987, 0.6285], ["O", 0.37, 0.449, 0.8406], ["B", 0.4675, 0.7848, 0.7575], ["O", 0.1652, 0.9815, 0.8683], ["B", 0.2472, 0.9325, 0.8562], ["O", 0.3841, 0.6312, 0.6682], ["O", 0.4087, 0.178, 0.9158], ["B", 0.0283, 0.1219, 0.8272], ["O", 0.248, 0.4297, 0.7976], ["O", 0.343, 0.1666, 0.9637], ["O", 0.4164, 0.7308, 0.8683], ["B", 0.6218, 0.9047, 0.7982], ["O", 0.9333, 0.4884, 0.9028], ["B", 0.7748, 0.6657, 0.7217], ["O", 0.9856, 0.5087, 0.9656], ["B", 0.1537, 0.3919, 0.775], ["O", 0.9025, 0.9948, 0.9094], ["B", 0.0505, 0.9927, 0.7838], ["O", 0.624, 0.1897, 0.7048], ["B", 0.2765, 0.0628, 0.8123], ["O", 0.7199, 0.2211, 0.7669], ["O", 0.5208, 0.7955, 0.8148], ["O", 0.3292, 0.6581, 0.624], ["O", 0.8034, 0.6884, 0.6296], ["O", 0.3377, 0.6699, 0.9652], ["O", 0.1607, 0.9779, 0.7942], ["B", 0.3228, 0.9824, 0.6948], ["O", 0.2972, 0.8658, 0.6829], ["O", 0.4691, 0.5353, 0.6277], ["O", 0.0357, 0.3301, 0.9094], ["O", 0.1199, 0.2605, 0.836], ["O", 0.8471, 0.6735, 0.9631], ["O", 0.9688, 0.784, 0.9145], ["Hf", 0.525, 0.651, 0.7013], ["B", 0.9165, 0.5637, 0.7027], ["B", 0.7912, 0.3919, 0.8937], ["O", 0.351, 0.7191, 0.7761], ["O", 0.5974, 0.8968, 0.7682], ["O", 0.0185, 0.0948, 0.7956], ["B", 0.7669, 0.2832, 0.7038], ["O", 0.2071, 0.4103, 0.7468], ["Hf", 0.5191, 0.3947, 0.8218], ["O", 0.363, 0.4456, 0.7067], ["O", 0.6713, 0.8242, 0.9636], ["O", 0.5234, 0.482, 0.784], ["B", 0.7693, 0.5761, 0.861], ["B", 0.4892, 0.3783, 0.7645], ["O", 0.153, 0.3392, 0.9657], ["B", 0.3175, 0.7503, 0.8544], ["Hf", 0.5303, 0.3097, 0.7099], ["B", 0.0452, 0.4593, 0.9102], ["O", 0.3883, 0.4965, 0.9043], ["O", 0.902, 0.6745, 0.7145], ["B", 0.6599, 0.2927, 0.7785], ["B", 0.6898, 0.0696, 0.641], ["O", 0.6811, 0.7213, 0.6706], ["O", 0.8116, 0.1621, 0.6249], ["B", 0.4018, 0.6033, 0.6405], ["Hf", 0.8066, 0.8104, 0.9362], ["O", 0.6824, 0.8282, 0.6264], ["B", 0.7248, 0.7456, 0.6432], ["Hf", 0.1814, 0.6772, 0.6567], ["O", 0.6331, 0.3222, 0.6275], ["Hf", 0.0024, 0.1667, 0.9362], ["Hf", 0.309, 0.5037, 0.9417], ["B", 0.8713, 0.9153, 0.7435], ["O", 0.4625, 0.7445, 0.7296], ["O", 0.3227, 0.9944, 0.8308], ["O", 0.2003, 0.1971, 0.9261], ["O", 0.1674, 0.8283, 0.9642], ["O", 0.8682, 0.0386, 0.74], ["O", 0.3482, 0.2086, 0.8099], ["O", 0.7696, 0.789, 0.7291], ["O", 0.6583, 0.336, 0.8057], ["O", 0.6619, 0.3406, 0.9647], ["B", 0.3089, 0.3952, 0.7332], ["O", 0.1639, 0.5833, 0.9198], ["O", 0.7125, 0.2595, 0.905], ["O", 0.9781, 0.9896, 0.9635], ["O", 0.9709, 0.9062, 0.7611], ["O", 0.8754, 0.2552, 0.698], ["O", 0.5521, 0.0093, 0.6287], ["O", 0.5134, 0.3349, 0.6688], ["O", 0.6378, 0.5467, 0.7178], ["O", 0.6432, 0.5656, 0.8483], ["O", 0.7971, 0.426, 0.707], ["O", 0.5114, 0.0141, 0.963], ["Hf", 0.5697, 0.1832, 0.9374], ["O", 0.1351, 0.297, 0.6282], ["B", 0.5047, 0.2845, 0.642], ["B", 0.2408, 0.379, 0.8252], ["O", 0.5781, 0.3212, 0.7573], ["O", 0.3757, 0.3195, 0.745], ["O", 0.0061, 0.0359, 0.628], ["O", 0.0113, 0.3386, 0.778], ["O", 0.7365, 0.4436, 0.8727], ["B", 0.3103, 0.1797, 0.9345], ["B", 0.3778, 0.7337, 0.8056], ["B", 0.0416, 0.1651, 0.6418], ["O", 0.7218, 0.0534, 0.6686], ["O", 0.4691, 0.4956, 0.9636], ["O", 0.8929, 0.6995, 0.8582], ["O", 0.1756, 0.8172, 0.6291], ["O", 0.948, 0.0106, 0.8441], ["O", 0.2558, 0.82, 0.868], ["B", 0.8614, 0.1522, 0.6787], ["O", 0.3446, 0.101, 0.7054], ["O", 0.6922, 0.7309, 0.8985], ["Hf", 0.8477, 0.1421, 0.7739], ["O", 0.2749, 0.7016, 0.8259], ["Hf", 0.9601, 0.8925, 0.877], ["Hf", 0.5112, 0.6193, 0.8751], ["Hf", 0.0384, 0.673, 0.9385], ["O", 0.0368, 0.5236, 0.6288], ["O", 0.7423, 0.0198, 0.8077], ["O", 0.8488, 0.1679, 0.9631], ["O", 0.0319, 0.5922, 0.6866]]}, "structure_after_r2scan": {"lattice_angstrom": [[9.228, 5.328, 0.0], [-9.228, 5.328, 0.0], [0.0, 0.0, 46.197]], "sites_fractional": [["Si", 0.0048, 0.5034, 0.5944], ["Si", 0.1686, 0.8323, 0.595], ["Si", 0.0031, 0.0057, 0.5931], ["Si", 0.1601, 0.326, 0.593], ["Si", 0.3317, 0.6665, 0.5894], ["Si", 0.341, 0.1724, 0.5941], ["Si", 0.4935, 0.5053, 0.5923], ["Si", 0.6709, 0.8331, 0.5919], ["Si", 0.5104, 0.003, 0.5942], ["Si", 0.6632, 0.335, 0.593], ["Si", 0.8287, 0.67, 0.5948], ["Si", 0.8308, 0.1694, 0.5904], ["C", 0.1669, 0.6692, 0.5786], ["C", 0.3381, 0.0016, 0.5822], ["C", 0.1716, 0.1669, 0.5795], ["C", 0.3257, 0.496, 0.5787], ["C", 0.5028, 0.8342, 0.5796], ["C", 0.5002, 0.3403, 0.5794], ["C", 0.6643, 0.6654, 0.5787], ["C", 0.8348, 0.0022, 0.5789], ["C", 0.6654, 0.1705, 0.5783], ["C", 0.8345, 0.5033, 0.5822], ["C", 0.0006, 0.8351, 0.5818], ["C", 0.9995, 0.335, 0.5795], ["Si", 0.1662, 0.667, 0.5383], ["Si", 0.3343, 0.0001, 0.5397], ["Si", 0.168, 0.1667, 0.5387], ["Si", 0.3313, 0.4981, 0.5381], ["Si", 0.5009, 0.8341, 0.5385], ["Si", 0.4999, 0.3349, 0.5386], ["Si", 0.6662, 0.6659, 0.5383], ["Si", 0.8337, 1.0, 0.5383], ["Si", 0.6658, 0.1672, 0.5382], ["Si", 0.8336, 0.5007, 0.5397], ["Si", 0.0002, 0.8335, 0.5396], ["Si", 0.0002, 0.3341, 0.5386], ["C", 0.1667, 0.5, 0.5252], ["C", 0.3333, 0.8333, 0.5252], ["C", 0.1667, 1.0, 0.5252], ["C", 0.3333, 0.3333, 0.5252], ["C", 0.5, 0.6667, 0.5252], ["C", 0.5, 0.1667, 0.5252], ["C", 0.6667, 0.5, 0.5252], ["C", 0.8333, 0.8333, 0.5252], ["C", 0.6667, 1.0, 0.5252], ["C", 0.8333, 0.3333, 0.5252], ["C", 0.0, 0.6667, 0.5252], ["C", 0.0, 0.1667, 0.5252], ["Si", 0.1667, 0.5, 0.4842], ["Si", 0.3333, 0.8333, 0.4842], ["Si", 0.1667, 1.0, 0.4842], ["Si", 0.3333, 0.3333, 0.4842], ["Si", 0.5, 0.6667, 0.4842], ["Si", 0.5, 0.1667, 0.4842], ["Si", 0.6667, 0.5, 0.4842], ["Si", 0.8333, 0.8333, 0.4842], ["Si", 0.6667, 1.0, 0.4842], ["Si", 0.8333, 0.3333, 0.4842], ["Si", 0.0, 0.6667, 0.4842], ["Si", 0.0, 0.1667, 0.4842], ["C", 0.1667, 0.6667, 0.4705], ["C", 0.3333, 0.0, 0.4705], ["C", 0.1667, 0.1667, 0.4705], ["C", 0.3333, 0.5, 0.4705], ["C", 0.5, 0.8333, 0.4705], ["C", 0.5, 0.3333, 0.4705], ["C", 0.6667, 0.6667, 0.4705], ["C", 0.8333, 0.0, 0.4705], ["C", 0.6667, 0.1667, 0.4705], ["C", 0.8333, 0.5, 0.4705], ["C", 0.0, 0.8333, 0.4705], ["C", 0.0, 0.3333, 0.4705], ["Si", 0.1667, 0.6667, 0.4297], ["Si", 0.3333, 0.0, 0.4297], ["Si", 0.1667, 0.1667, 0.4297], ["Si", 0.3333, 0.5, 0.4297], ["Si", 0.5, 0.8333, 0.4297], ["Si", 0.5, 0.3333, 0.4297], ["Si", 0.6667, 0.6667, 0.4297], ["Si", 0.8333, 0.0, 0.4297], ["Si", 0.6667, 0.1667, 0.4297], ["Si", 0.8333, 0.5, 0.4297], ["Si", 0.0, 0.8333, 0.4297], ["Si", 0.0, 0.3333, 0.4297], ["C", 1.0, 0.5, 0.4162], ["C", 0.1667, 0.8333, 0.4162], ["C", 0.0, 0.0, 0.4162], ["C", 0.1667, 0.3333, 0.4162], ["C", 0.3333, 0.6667, 0.4162], ["C", 0.3333, 0.1667, 0.4162], ["C", 0.5, 0.5, 0.4162], ["C", 0.6667, 0.8333, 0.4162], ["C", 0.5, 1.0, 0.4162], ["C", 0.6667, 0.3333, 0.4162], ["C", 0.8333, 0.6667, 0.4162], ["C", 0.8333, 0.1667, 0.4162], ["Si", 1.0, 0.5, 0.3752], ["Si", 0.1667, 0.8333, 0.3752], ["Si", 0.0, 0.0, 0.3752], ["Si", 0.1667, 0.3333, 0.3752], ["Si", 0.3333, 0.6667, 0.3752], ["Si", 0.3333, 0.1667, 0.3752], ["Si", 0.5, 0.5, 0.3752], ["Si", 0.6667, 0.8333, 0.3752], ["Si", 0.5, 1.0, 0.3752], ["Si", 0.6667, 0.3333, 0.3752], ["Si", 0.8333, 0.6667, 0.3752], ["Si", 0.8333, 0.1667, 0.3752], ["C", 0.1667, 0.6667, 0.3615], ["C", 0.3333, 0.0, 0.3615], ["C", 0.1667, 0.1667, 0.3615], ["C", 0.3333, 0.5, 0.3615], ["C", 0.5, 0.8333, 0.3615], ["C", 0.5, 0.3333, 0.3615], ["C", 0.6667, 0.6667, 0.3615], ["C", 0.8333, 0.0, 0.3615], ["C", 0.6667, 0.1667, 0.3615], ["C", 0.8333, 0.5, 0.3615], ["C", 0.0, 0.8333, 0.3615], ["C", 0.0, 0.3333, 0.3615], ["H", 0.1667, 0.6667, 0.3384], ["H", 0.3333, 0.0, 0.3384], ["H", 0.1667, 0.1667, 0.3384], ["H", 0.3333, 0.5, 0.3384], ["H", 0.5, 0.8333, 0.3384], ["H", 0.5, 0.3333, 0.3384], ["H", 0.6667, 0.6667, 0.3384], ["H", 0.8333, 0.0, 0.3384], ["H", 0.6667, 0.1667, 0.3384], ["H", 0.8333, 0.5, 0.3384], ["H", 0.0, 0.8333, 0.3384], ["H", 0.0, 0.3333, 0.3384], ["Si", 0.9976, 0.4984, 0.0009], ["Si", 0.1696, 0.8318, 0.0008], ["Si", 0.9973, 0.9956, 0.0004], ["Si", 0.1634, 0.3331, 0.0023], ["Si", 0.333, 0.6642, 0.0001], ["Si", 0.3321, 0.1645, 0.0003], ["Si", 0.4953, 0.4961, 0.9999], ["Si", 0.6669, 0.8297, 0.9989], ["Si", 0.5021, 0.9996, 0.9988], ["Si", 0.6666, 0.3327, 0.0004], ["Si", 0.834, 0.6636, 0.0002], ["Si", 0.8353, 0.1646, 0.9985], ["C", 0.1668, 0.6646, 0.0141], ["C", 0.3351, 0.9994, 0.0133], ["C", 0.1647, 0.1643, 0.0134], ["C", 0.3317, 0.4982, 0.0147], ["C", 0.5009, 0.8325, 0.0124], ["C", 0.4988, 0.3314, 0.0134], ["C", 0.6654, 0.663, 0.0129], ["C", 0.8318, 0.9975, 0.0133], ["C", 0.6686, 0.1658, 0.0128], ["C", 0.8315, 0.4981, 0.0141], ["C", 0.0011, 0.8317, 0.0136], ["C", 0.9967, 0.3315, 0.0141], ["Si", 0.1668, 0.6661, 0.0545], ["Si", 0.334, 0.9998, 0.0542], ["Si", 0.1661, 0.1659, 0.0545], ["Si", 0.3331, 0.4999, 0.0548], ["Si", 0.5004, 0.8334, 0.0538], ["Si", 0.4998, 0.3331, 0.0543], ["Si", 0.6663, 0.6658, 0.054], ["Si", 0.8326, 0.9996, 0.0541], ["Si", 0.6673, 0.1663, 0.0539], ["Si", 0.8327, 0.4996, 0.0546], ["Si", 0.0001, 0.833, 0.0544], ["Si", 0.9988, 0.3328, 0.0546], ["C", 0.1667, 0.5, 0.068], ["C", 0.3333, 0.8333, 0.068], ["C", 0.1667, 1.0, 0.068], ["C", 0.3333, 0.3333, 0.068], ["C", 0.5, 0.6667, 0.068], ["C", 0.5, 0.1667, 0.068], ["C", 0.6667, 0.5, 0.068], ["C", 0.8333, 0.8333, 0.068], ["C", 0.6667, 1.0, 0.068], ["C", 0.8333, 0.3333, 0.068], ["C", 0.0, 0.6667, 0.068], ["C", 0.0, 0.1667, 0.068], ["Si", 0.1667, 0.5, 0.109], ["Si", 0.3333, 0.8333, 0.109], ["Si", 0.1667, 1.0, 0.109], ["Si", 0.3333, 0.3333, 0.109], ["Si", 0.5, 0.6667, 0.109], ["Si", 0.5, 0.1667, 0.109], ["Si", 0.6667, 0.5, 0.109], ["Si", 0.8333, 0.8333, 0.109], ["Si", 0.6667, 1.0, 0.109], ["Si", 0.8333, 0.3333, 0.109], ["Si", 0.0, 0.6667, 0.109], ["Si", 0.0, 0.1667, 0.109], ["C", 0.1667, 0.6667, 0.1227], ["C", 0.3333, 0.0, 0.1227], ["C", 0.1667, 0.1667, 0.1227], ["C", 0.3333, 0.5, 0.1227], ["C", 0.5, 0.8333, 0.1227], ["C", 0.5, 0.3333, 0.1227], ["C", 0.6667, 0.6667, 0.1227], ["C", 0.8333, 0.0, 0.1227], ["C", 0.6667, 0.1667, 0.1227], ["C", 0.8333, 0.5, 0.1227], ["C", 0.0, 0.8333, 0.1227], ["C", 0.0, 0.3333, 0.1227], ["Si", 0.1667, 0.6667, 0.1635], ["Si", 0.3333, 0.0, 0.1635], ["Si", 0.1667, 0.1667, 0.1635], ["Si", 0.3333, 0.5, 0.1635], ["Si", 0.5, 0.8333, 0.1635], ["Si", 0.5, 0.3333, 0.1635], ["Si", 0.6667, 0.6667, 0.1635], ["Si", 0.8333, 0.0, 0.1635], ["Si", 0.6667, 0.1667, 0.1635], ["Si", 0.8333, 0.5, 0.1635], ["Si", 0.0, 0.8333, 0.1635], ["Si", 0.0, 0.3333, 0.1635], ["C", 1.0, 0.5, 0.177], ["C", 0.1667, 0.8333, 0.177], ["C", 0.0, 0.0, 0.177], ["C", 0.1667, 0.3333, 0.177], ["C", 0.3333, 0.6667, 0.177], ["C", 0.3333, 0.1667, 0.177], ["C", 0.5, 0.5, 0.177], ["C", 0.6667, 0.8333, 0.177], ["C", 0.5, 1.0, 0.177], ["C", 0.6667, 0.3333, 0.177], ["C", 0.8333, 0.6667, 0.177], ["C", 0.8333, 0.1667, 0.177], ["Si", 1.0, 0.5, 0.218], ["Si", 0.1667, 0.8333, 0.218], ["Si", 0.0, 0.0, 0.218], ["Si", 0.1667, 0.3333, 0.218], ["Si", 0.3333, 0.6667, 0.218], ["Si", 0.3333, 0.1667, 0.218], ["Si", 0.5, 0.5, 0.218], ["Si", 0.6667, 0.8333, 0.218], ["Si", 0.5, 1.0, 0.218], ["Si", 0.6667, 0.3333, 0.218], ["Si", 0.8333, 0.6667, 0.218], ["Si", 0.8333, 0.1667, 0.218], ["C", 0.1667, 0.6667, 0.2317], ["C", 0.3333, 0.0, 0.2317], ["C", 0.1667, 0.1667, 0.2317], ["C", 0.3333, 0.5, 0.2317], ["C", 0.5, 0.8333, 0.2317], ["C", 0.5, 0.3333, 0.2317], ["C", 0.6667, 0.6667, 0.2317], ["C", 0.8333, 0.0, 0.2317], ["C", 0.6667, 0.1667, 0.2317], ["C", 0.8333, 0.5, 0.2317], ["C", 0.0, 0.8333, 0.2317], ["C", 0.0, 0.3333, 0.2317], ["H", 0.1667, 0.6667, 0.2548], ["H", 0.3333, 0.0, 0.2548], ["H", 0.1667, 0.1667, 0.2548], ["H", 0.3333, 0.5, 0.2548], ["H", 0.5, 0.8333, 0.2548], ["H", 0.5, 0.3333, 0.2548], ["H", 0.6667, 0.6667, 0.2548], ["H", 0.8333, 0.0, 0.2548], ["H", 0.6667, 0.1667, 0.2548], ["H", 0.8333, 0.5, 0.2548], ["H", 0.0, 0.8333, 0.2548], ["H", 0.0, 0.3333, 0.2548], ["O", 0.9911, 0.1592, 0.6688], ["O", 0.3729, 0.1974, 0.6294], ["O", 0.4251, 0.4104, 0.8465], ["B", 0.495, 0.7788, 0.7577], ["O", 0.1851, 0.954, 0.8755], ["B", 0.2723, 0.9159, 0.862], ["O", 0.3731, 0.5981, 0.6695], ["O", 0.4308, 0.1912, 0.9191], ["B", 0.0662, 0.1029, 0.8293], ["O", 0.3064, 0.4169, 0.8046], ["O", 0.3332, 0.158, 0.9652], ["O", 0.4527, 0.7143, 0.864], ["B", 0.6442, 0.9411, 0.7952], ["O", 0.941, 0.4754, 0.8995], ["B", 0.7929, 0.6587, 0.7232], ["O", 0.9901, 0.5052, 0.9658], ["B", 0.2038, 0.3875, 0.7841], ["O", 0.9263, 0.9912, 0.9105], ["B", 0.0917, 0.9833, 0.7865], ["O", 0.6233, 0.1684, 0.7087], ["B", 0.3204, 0.0563, 0.8161], ["O", 0.8019, 0.2568, 0.7604], ["O", 0.5322, 0.8734, 0.814], ["O", 0.3327, 0.6551, 0.6256], ["O", 0.8039, 0.6833, 0.6299], ["O", 0.3325, 0.6522, 0.965], ["O", 0.2006, 0.9723, 0.7989], ["B", 0.3205, 0.9724, 0.6966], ["O", 0.2886, 0.8535, 0.6848], ["O", 0.4691, 0.5262, 0.6281], ["O", 0.0401, 0.318, 0.9084], ["O", 0.1776, 0.2284, 0.84], ["O", 0.8485, 0.6698, 0.9646], ["O", 0.9837, 0.7758, 0.9175], ["Hf", 0.523, 0.6224, 0.7007], ["B", 0.9192, 0.5412, 0.7025], ["B", 0.8047, 0.3751, 0.8892], ["O", 0.3805, 0.7139, 0.7769], ["O", 0.6228, 0.8985, 0.7662], ["O", 0.0541, 0.0825, 0.7978], ["B", 0.7666, 0.2596, 0.7069], ["O", 0.2381, 0.394, 0.7546], ["Hf", 0.5884, 0.372, 0.8266], ["O", 0.3732, 0.4157, 0.7114], ["O", 0.6804, 0.822, 0.9636], ["O", 0.579, 0.4688, 0.7903], ["B", 0.8092, 0.5757, 0.8579], ["B", 0.538, 0.3736, 0.7691], ["O", 0.1534, 0.3351, 0.9666], ["B", 0.3494, 0.7412, 0.8544], ["Hf", 0.5419, 0.3007, 0.7118], ["B", 0.0521, 0.4485, 0.9081], ["O", 0.4287, 0.5103, 0.9061], ["O", 0.913, 0.6544, 0.7151], ["B", 0.7231, 0.301, 0.7755], ["B", 0.6938, 0.0692, 0.6411], ["O", 0.6821, 0.7119, 0.6712], ["O", 0.8155, 0.1639, 0.6255], ["B", 0.3971, 0.5879, 0.6412], ["Hf", 0.8214, 0.8075, 0.9378], ["O", 0.6817, 0.8226, 0.6273], ["B", 0.7245, 0.7387, 0.6434], ["Hf", 0.1776, 0.6679, 0.6563], ["O", 0.6352, 0.3218, 0.6281], ["Hf", 0.0127, 0.1644, 0.9371], ["Hf", 0.3169, 0.4896, 0.9411], ["B", 0.9173, 0.9085, 0.7465], ["O", 0.4854, 0.7248, 0.7306], ["O", 0.3514, 0.9919, 0.8381], ["O", 0.2276, 0.2266, 0.9271], ["O", 0.175, 0.8238, 0.9654], ["O", 0.9252, 0.0377, 0.7431], ["O", 0.4135, 0.1971, 0.8105], ["O", 0.8065, 0.7849, 0.7335], ["O", 0.7217, 0.3245, 0.804], ["O", 0.6656, 0.332, 0.9647], ["B", 0.3374, 0.3799, 0.7395], ["O", 0.1713, 0.5697, 0.9185], ["O", 0.7189, 0.2475, 0.9013], ["O", 0.9869, 0.9898, 0.9644], ["O", 0.0153, 0.8948, 0.764], ["O", 0.8753, 0.2299, 0.7021], ["O", 0.5555, 0.0085, 0.6293], ["O", 0.5169, 0.3219, 0.6707], ["O", 0.6521, 0.5434, 0.7194], ["O", 0.6941, 0.5799, 0.845], ["O", 0.7962, 0.4047, 0.7063], ["O", 0.5142, 0.0122, 0.9633], ["Hf", 0.5904, 0.1787, 0.937], ["O", 0.1362, 0.2956, 0.6285], ["B", 0.5069, 0.2803, 0.6429], ["B", 0.299, 0.3502, 0.8305], ["O", 0.6231, 0.3193, 0.7579], ["O", 0.4169, 0.3186, 0.7511], ["O", 0.0086, 0.0332, 0.6284], ["O", 0.0653, 0.3434, 0.7903], ["O", 0.7569, 0.4253, 0.8653], ["B", 0.3273, 0.1926, 0.9366], ["B", 0.4001, 0.7596, 0.8054], ["B", 0.0439, 0.1627, 0.6418], ["O", 0.7256, 0.0501, 0.6686], ["O", 0.4709, 0.4869, 0.9649], ["O", 0.9382, 0.6882, 0.8607], ["O", 0.1739, 0.8133, 0.63], ["O", 0.9723, 0.9942, 0.8454], ["O", 0.2942, 0.8065, 0.8716], ["B", 0.8649, 0.1425, 0.6796], ["O", 0.3489, 0.0905, 0.7086], ["O", 0.7303, 0.7297, 0.8965], ["Hf", 0.9121, 0.1627, 0.7735], ["O", 0.2973, 0.6991, 0.826], ["Hf", 0.9768, 0.8769, 0.8797], ["Hf", 0.5465, 0.6062, 0.8743], ["Hf", 0.0619, 0.6688, 0.9391], ["O", 0.0337, 0.5186, 0.629], ["O", 0.7744, 0.0488, 0.8036], ["O", 0.8522, 0.1647, 0.9628], ["O", 0.0359, 0.5661, 0.6872]]}, "definitions": "The barrier for holes is the channel's valence edge less the insulator's, and that for electrons is the insulator's conduction edge less the channel's. By our own rule, the glass's valence edge passes over one filled level for every 20 anions, which in oxides usually puts it 0.2 to 0.7 eV under the highest, and with nitrogen can put it further. Its conduction edge passes over up to as many empty levels that are spread over fewer than ten atoms.", "run_times": ["r²SCAN and HSE06 on the channel's crystal (8 atoms): 8 s on 16 vCPUs (Intel Xeon).", "melt, quench and vibrations of the glass with PET-MAD, 6 runs (114 atoms): 2,106 to 2,471 s each on 4 vCPUs (AMD EPYC).", "r²SCAN relaxation of the glass in the DFT code, 6 runs (114 atoms): 298 to 547 s each on 16 vCPUs (AMD EPYC).", "levels of the glass in the DFT code, once with HSE06 and twice with dielectric-dependent PBE0, 6 runs (114 atoms): 301 to 802 s each on 16 vCPUs (AMD EPYC, Intel Xeon).", "melt and quench of the insulator on the channel with PET-MAD, 10 runs (286 atoms): 1,224 to 2,469 s each on 16 vCPUs (AMD EPYC).", "r²SCAN relaxation of the stack in the DFT code, 10 runs (382 atoms): 281 to 512 s each on 16 vCPUs (Intel Xeon)."]}